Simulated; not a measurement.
{"formula": "CaP6N12H4", "space_group": "Cmce", "property": "lattice thermal conductivity", "of": {"temperature_K": 600}, "method": {"name": "the phonons' Boltzmann equation with three-phonon, four-phonon and isotope scattering, and wave-like tunnelling between branches, on forces from r²SCAN", "program": "The DFT code, phono3py 4.13 and FourPhonon 1.3, with our own scripts for the force constants", "known_error": "In our tests near 300 K, some in PBEsol, crystals that were too anharmonic for this method or had imaginary modes came out at 0.3 to 4 times the measured value."}, "notes": ["The crystal is taken as perfectly ordered, and any mixing of its elements on one kind of site, as in a solid solution, would usually lower the conductivity, and greatly if their masses differ widely.", "An element's sites are numbered in the order in which the structure lists them.", "Wavevectors q are in the reciprocal axes of the conventional cell.", "The remaining notes are on the crystal's structure and ground state.", "The gap in r²SCAN is typically 20 to 30% too narrow, by our tests."], "caution": "Some of these results are doubtful; see the notes after them.", "structure": {"cell": {"a": 8.618, "b": 4.91, "c": 22.331}, "sites": [["Ca", "4a", 0, 0, 0], ["P", "8f", 0, 0.0816, 0.2869], ["P", "16g", 0.164, 0.0051, 0.5936], ["N", "8f", 0, 0.0998, 0.4311], ["N", "8f", 0, 0.0968, 0.7725], ["N", "16g", 0.1501, 0.009, 0.3307], ["N", "16g", 0.1946, 0.185, 0.0728], ["H", "16g", 0.2548, 0.001, 0.6904]], "relaxed_in": "r²SCAN", "starting_structure": "a calculated one from the Materials Project"}, "values": {"conductivity_W_per_m_K": null}, "ground_state": {"method": "r²SCAN", "program": "dft", "energy_above_hull_meV_per_atom": 0, "magnetic_order": "none"}, "notes_on_the_results": {"notes": ["The conductivity isn't settled, since the calculation gives its phonons a mean width of 43.6% of their frequencies, counting none as over 100%, which is too wide for the method, whose limit is 8%. That width may be the method's error, since the crystal has stiff bonds, with phonons up to 3427 cm⁻¹, and where such bonds swing, as in a molecular ion, this method can overstate four-phonon scattering. Without four-phonon scattering, whose calculated rates are unsure once they are so high, the mean width would be 3.2%. The fitted force constants give no imaginary phonon.", "The mesh of phonons is too coarse for it. The solution itself came to 1.88 W/(m K), as a mean over directions. That and the figures below may be far off, and count as no values. In our tests, crystals that were too anharmonic mostly came out at 0.4 to 0.9 times their measured conductivities, but CuI at 4 times. The force constants were fitted to the forces in 36 randomly displaced supercells, with Born charges found by perturbation theory with r²SCAN.", "By direction, the solution came to 1.94 W/(m K) along a, 2.15 along b and 1.56 along c.", "The heat capacity is 3.06 MJ/(m³ K). In displacements as large as classical thermal motion's, the cubic forces are 17% of the harmonic ones. The strongest bonds set that figure, which says little of a loosely held atom. Over all the modes, most of which carry little heat, the phonons' widths are on average 43.6% of their frequencies, and would be 3.2% without four-phonon scattering. Four-phonon collisions make 67% of the scattering of those that carry the heat.", "Half of the heat is carried by phonons below 85 cm⁻¹, and nine tenths below 919, in a spectrum that reaches 3427 and whose widest gap runs from 1377 to 3398. Half is carried by free paths of over 4.7 nm, in modes that hold 0.38% of the heat capacity. Half is carried by phonons that are faster than 4.7 km/s, and half by those that live longer than 0.99 ps. These medians follow whichever modes still carry the heat, so more scattering can raise them.", "By frequency, in steps of 200 cm⁻¹ from zero, the shares of the heat are 78, 6, 2, 2, 4 and 6%, with 1% above 1200. By branch, counted from the lowest at each wavevector, the first 6 carry 30, 14, 8, 3, 3 and 2%, and the other 132 together 40%.", "These are the 8 modes with the largest shares of the heat on this mesh of 90 wavevectors, each with its number of equivalent wavevectors, its frequency, speed and lifetime, and their joint share: branch 1 at q = (1/3, 0, 1/3), ×4, 64 cm⁻¹, 4.8 km/s, 3.2 ps, 7.7%; branch 1 at q = (0, 1/5, 1/3), ×4, 70 cm⁻¹, 4.8 km/s, 2.9 ps, 7.4%; branch 3 at q = (0, 0, 1/3), ×2, 39 cm⁻¹, 7.3 km/s, 8.0 ps, 5.7%; branch 1 at q = (1/3, 0, 0), ×2, 59 cm⁻¹, 5.1 km/s, 3.5 ps, 5.4%; branch 2 at q = (0, 1/5, 1/3), ×4, 78 cm⁻¹, 4.9 km/s, 1.6 ps, 4.4%; branch 1 at q = (0, 1/5, 0), ×2, 65 cm⁻¹, 5.0 km/s, 2.6 ps, 4.3%; branch 8 at q = (0, 1/5, 0), ×2, 124 cm⁻¹, 7.8 km/s, 1.0 ps, 4.0%; branch 8 at q = (0, 1/5, 1/3), ×4, 124 cm⁻¹, 5.7 km/s, 0.87 ps, 3.2%. The modes nearest Γ also stand for the longer waves that the mesh misses, so their shares, and those of the lowest frequencies, depend on the mesh. The four-phonon rates are sampled at random, so the lifetime and share of a mode that is scattered mostly that way can be far off.", "It would be 196% higher without four-phonon scattering, the same with one isotope of each element, and the same by relaxation times, which treat every collision as resisting the flow. The rise without four-phonon scattering is more than those collisions' share suggests, partly since it rests on modes with little other scattering, which are sampled coarsely. Tunnelling between modes gives 58% of it, or 1.1 W/(m K), which is left out of the shares of the heat above. Our own correction for the longest sound waves, which phono3py's mesh samples poorly, gives 6% of the conductivity. In grains of 100 nm, whose walls scatter every phonon, it is 1.82 W/(m K), or 97% as much. That includes 1.1 W/(m K) of tunnelling, which was calculated again with the walls' scattering added to the modes' widths. Of the heat in those grains, tunnelling aside, half is carried below 92 cm⁻¹ and nine tenths below 942, and the lowest three branches carry 48%. With tunnelling, the conductivity within such a grain is 1.88 W/(m K) along a, 2.07 along b and 1.52 along c. Tunnelling isn't calculated again for the mean values without four-phonon scattering and with one isotope of each element, but is held at 1.1 W/(m K).", "By the fitted force constants, the lowest optical mode at Γ is 58 cm⁻¹, moving the atoms mostly along a, with 51% of its kinetic energy on P (31% on P2 and 20% on P1) and 47% on N (17% on N3 and 14% on N4); and the lowest mode of the waves that double the cell, at q = (0, 0, 1/2), is 34 cm⁻¹, moving the atoms mostly along a, with 48% of its kinetic energy on P (31% on P2 and 16% on P1) and 43% on N (14% on N3 and 14% on N4). Under 40 cm⁻¹ the fit can be off by tens of cm⁻¹, and can hide a weak instability. A mode can be low because its atoms are heavy, so these shares needn't show which atom is held most loosely.", "At 600 K its phonons are strongly damped. Heat then also shifts their frequencies, which is left out, and can change the value by a third or more. The widths and the four-phonon share may be too high, and the conductivity too low, since the crystal has stiff bonds, with phonons up to 3427 cm⁻¹, and where such bonds swing, as in a molecular ion, this method can overstate four-phonon scattering. Hydrogen's zero-point motion is large, and its effect on the force constants is left out. In our test, r²SCAN gave LiH 1.5 times its measured conductivity, and NaH 3 times a pressed pellet's.", "A separate calculation of its harmonic spectrum, by frozen waves, found no imaginary mode at its own wavevectors."]}, "run_times": {"this_property": ["Drawing of randomly displaced supercells: 4 s on 4 vCPUs (Intel Xeon).", "r²SCAN single point, 40 runs: from 11 s (230 atoms, 2 k-points) to 39 s (230 atoms, 4 k-points) on 16 vCPUs (AMD EPYC), summing to 13 min.", "r²SCAN DFPT permittivity and Born charges with their ground state (46 atoms, 25 k-points, further k-points of its own for the field's response): 29 s on 16 vCPUs (AMD EPYC).", "phono3py and FourPhonon, phonon Boltzmann transport with three-phonon scattering and randomly sampled four-phonon processes, after a fit of force constants to given forces (46 atoms, 90 three-phonon q-points): 11 min on 16 vCPUs (AMD EPYC).", "Together these used 6.7 vCPU-hours."]}}